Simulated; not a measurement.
{"material": "amorphous SiO₂/largely crystalline HfO₂ with an oxide layer of 75% Be and 25% Sr", "family": "dipole layers between amorphous silica and largely crystalline hafnia", "design": {"dopant": "Be", "codopant": "Sr", "share": 25}, "added_cations_1e14_per_cm2": {"Be": 5.44, "Sr": 1.81}, "method": "Learned potentials made this structure. NEP89 quenched the two films, and PET-MAD relaxed them, and then, with every mass set to 25 u, melted the middle of the stack at 5000 K, held it at 3200 K for 4.5 ps, cooled it to 1400 K in 9 ps and then to 100 K, and relaxed it. r²SCAN at 500 eV (PAW, Γ point, dipole correction) then relaxed it for up to 12 steps, towards 0.12 eV/Å. Atoms tagged 0 stayed where the potentials put them, and those tagged 2 moved as one body. The undoped stacks' and crystalline oxides' values were calculated beforehand in the DFT code, with the same PAW files. A threshold shift is the vacuum step of a blank, which is the same stack with a layer of HfO₂, less this stack's.", "check_against_measurements": "This method missed its check: for six elements, differences between mean shifts were 0.32 V off, where 0.25 was allowed and predicting no change gives 0.44. That supports a large change's direction, and not its size. The other quantities are unchecked. No measured shift was compared for Be. Measured with Sr alone, in other stacks: the most negative of five caps of unknown dose (Kirsch et al., Applied Physics Letters, 2008), whose shifts were 0.25 to 0.6 V in size (Sivasubramani et al., VLSI Symposium 2007).", "limits": "There is no silicon channel, gate metal or fixed charge, and the layer was put at the interface by hand. The potentials have no explicit long-range electrostatics. PET-MAD's energies favour large dipoles more than r²SCAN's do, so it probably exaggerates differences between layers. The slab's free faces can set its gap. The melt's height is fixed by an assumed volume for each oxide, which the added thickness mostly repeats.", "note": "This is one small glass. Its step scatters from glass to glass by 0.6 to 1.2 V, depending on the layer, so only the mean of many is a prediction. A state's shares are as the DFT code divides it among the atoms, and another division would give other shares.", "zero_of_the_shifts": "The blank only adds HfO₂ to HfO₂, which should shift nothing, yet its vacuum step lies 0.26 ± 0.05 V from that of the stack with no layer, for an unknown cause. So the zero of these shifts is unsure by about that much, and those from the blank were mostly more negative than the measured ones.", "threshold_shift_of_all_cells_V": {"mean": -0.321, "standard_error": 0.072, "cells": 128, "mean_from_the_stack_with_no_layer": -0.056}, "r2SCAN": {"vacuum_step_hafnia_less_silica_eV": -0.869, "slab_gap_eV": 4.533, "highest_filled_state_shares": {"O": 0.94, "Si": 0.0, "Hf": 0.03, "Sr": 0.0, "Be": 0.03}, "lowest_empty_state_shares": {"O": 0.4, "Si": 0.0, "Hf": 0.6, "Sr": 0.0, "Be": 0.0}, "threshold_shift_V": -0.757, "largest_force_left_eV_per_angstrom": 0.089, "dopants": {"Be": {"effective_coordination_number": 3.05, "oxygen_bond_angstrom": 1.573, "share_of_its_oxygens_on_Si": 0.29, "share_of_its_oxygens_on_Hf": 0.71}, "Sr": {"effective_coordination_number": 5.57, "oxygen_bond_angstrom": 2.622, "share_of_its_oxygens_on_Si": 0.38, "share_of_its_oxygens_on_Hf": 0.77}}, "Si_O_Si_bridges": 45, "oxygens_on_one_Si": 6, "O_O_bonds": 0}, "structure_from_the_learned_potentials": {"cell_angstrom": [10.5, 10.5, 28.0], "elements": "O Si O O O O O O O O O O O Si Si Si O O Si Si O O O O Si Si O Si Si O Si O Si O O O O Si O Si Si O O O Si O O O O O Si O O O O O O O Si O Si O Si O O Si Si Si Si O O O O Hf O O O Hf O O O Hf O O Hf O O Hf Hf O O Hf O O O O Hf O O O O Hf Hf O Hf O Hf Hf O Hf O O O Hf O O Hf O O Hf O O O Hf Hf O Hf O O O O Hf Hf O O Hf O O O O O Hf O O O Sr Be Be Sr O O O O Be Be O Be O Be O", "tags": "1001100011101111001100100000111001101100011111010110100111100001110011001211212221112211222111111221212222212112122211212211211122122112211122211111111111111111", "positions_angstrom": [[7.692, 9.024, 11.998], [8.002, 7.991, 6.117], [7.133, 3.147, 7.488], [8.047, 6.453, 9.484], [1.468, 6.422, 10.992], [8.863, 3.274, 5.58], [6.727, 7.056, 5.73], [1.797, 2.548, 8.567], [9.835, 7.373, 12.244], [4.15, 9.35, 15.415], [3.405, 7.866, 10.022], [3.029, 1.208, 6.653], [10.21, 9.943, 12.146], [6.262, 9.804, 12.001], [0.492, 3.547, 11.709], [5.698, 9.598, 14.84], [7.755, 9.486, 5.455], [6.931, 1.698, 5.231], [5.068, 4.967, 11.668], [3.04, 2.056, 12.153], [6.109, 5.636, 7.863], [7.339, 0.576, 7.591], [10.456, 3.64, 10.193], [2.779, 5.827, 8.468], [5.842, 5.8, 6.276], [6.678, 1.872, 8.358], [9.803, 2.257, 8.036], [6.895, 0.259, 6.032], [4.627, 8.803, 9.465], [1.442, 6.806, 13.799], [0.694, 6.49, 12.433], [10.271, 7.116, 8.248], [10.006, 3.238, 6.717], [1.987, 0.765, 12.348], [4.202, 1.666, 11.091], [5.298, 10.439, 6.035], [6.042, 5.923, 10.783], [5.819, 1.997, 11.18], [10.113, 4.796, 7.163], [2.876, 5.554, 6.869], [8.895, 7.682, 8.906], [6.864, 1.951, 9.926], [5.825, 3.535, 11.593], [5.348, 9.634, 10.661], [9.234, 8.756, 11.628], [0.114, 3.376, 15.197], [8.03, 8.326, 7.701], [3.695, 5.221, 10.833], [1.516, 6.285, 6.284], [3.567, 2.494, 13.601], [0.43, 0.808, 11.78], [4.183, 9.732, 8.2], [6.505, 0.913, 12.156], [0.881, 2.665, 6.068], [4.234, 6.1, 6.145], [9.314, 8.75, 10.019], [5.425, 9.278, 13.248], [2.072, 3.245, 11.599], [2.823, 6.336, 10.036], [3.01, 3.944, 6.675], [10.464, 6.344, 6.824], [6.355, 4.455, 5.46], [4.367, 0.51, 7.238], [10.32, 2.216, 12.401], [0.398, 1.026, 10.173], [6.444, 6.382, 9.275], [2.219, 2.569, 6.987], [7.271, 3.165, 5.875], [0.352, 2.356, 9.247], [5.774, 7.807, 8.967], [9.401, 7.14, 5.818], [5.075, 1.674, 8.141], [5.613, 9.48, 17.476], [9.104, 10.204, 22.341], [2.045, 9.758, 17.166], [0.414, 2.144, 19.115], [5.604, 8.741, 20.948], [8.97, 5.748, 18.633], [2.104, 0.964, 20.761], [2.105, 3.489, 20.949], [7.355, 0.998, 22.717], [7.374, 8.468, 17.325], [3.951, 4.808, 18.598], [7.469, 10.041, 18.802], [7.354, 7.622, 21.238], [3.853, 6.248, 22.709], [0.165, 4.849, 12.675], [3.695, 3.251, 17.308], [2.105, 10.206, 22.342], [3.856, 9.056, 22.769], [9.102, 0.958, 20.758], [5.6, 0.602, 18.704], [7.435, 2.127, 18.956], [9.617, 1.712, 16.974], [7.186, 2.764, 16.261], [7.33, 7.262, 19.11], [8.862, 2.238, 15.164], [3.855, 0.998, 22.713], [2.105, 8.739, 20.95], [9.103, 7.107, 17.189], [5.605, 6.215, 20.756], [2.078, 5.947, 18.506], [3.854, 2.373, 21.242], [9.104, 3.484, 20.953], [5.605, 4.958, 22.338], [7.351, 3.808, 22.768], [3.853, 7.624, 21.239], [0.389, 3.354, 17.381], [7.353, 9.056, 22.764], [3.788, 8.68, 17.357], [3.742, 2.13, 19.148], [0.356, 3.805, 22.768], [7.024, 4.715, 18.441], [5.605, 10.207, 22.341], [9.106, 8.735, 20.95], [0.352, 6.246, 22.718], [9.096, 0.704, 18.621], [6.223, 0.629, 14.995], [9.108, 6.208, 20.757], [2.073, 0.717, 18.688], [2.099, 6.212, 20.759], [3.855, 3.808, 22.767], [9.012, 4.144, 17.373], [0.303, 8.566, 17.476], [0.354, 7.619, 21.243], [1.941, 7.237, 16.74], [5.565, 6.015, 18.693], [3.782, 10.077, 18.916], [0.355, 9.055, 22.769], [7.354, 6.249, 22.709], [2.099, 1.94, 17.011], [2.104, 4.956, 22.341], [7.353, 2.371, 21.243], [0.525, 7.365, 19.078], [3.751, 7.34, 18.979], [0.355, 2.37, 21.242], [5.604, 3.49, 20.947], [0.278, 10.07, 18.885], [4.587, 3.876, 15.614], [0.36, 4.879, 18.842], [5.607, 0.964, 20.76], [9.105, 4.956, 22.341], [0.352, 0.996, 22.713], [5.048, 1.662, 17.101], [6.911, 8.613, 15.328], [6.629, 5.229, 15.196], [9.944, 4.26, 14.123], [6.051, 1.763, 15.963], [2.13, 0.428, 14.984], [8.477, 3.978, 14.092], [9.096, 9.659, 16.881], [2.046, 4.5, 17.032], [5.701, 6.941, 16.975], [7.601, 3.331, 17.791], [9.665, 9.758, 15.358], [4.832, 5.058, 13.269], [1.313, 7.497, 15.168], [0.374, 8.732, 15.326], [4.229, 3.828, 14.132], [9.571, 0.511, 14.549]]}, "structure_after_r2SCAN": {"cell_angstrom": [10.5, 10.5, 28.0], "elements": "O Si O O O O O O O O O O O Si Si Si O O Si Si O O O O Si Si O Si Si O Si O Si O O O O Si O Si Si O O O Si O O O O O Si O O O O O O O Si O Si O Si O O Si Si Si Si O O O O Hf O O O Hf O O O Hf O O Hf O O Hf Hf O O Hf O O O O Hf O O O O Hf Hf O Hf O Hf Hf O Hf O O O Hf O O Hf O O Hf O O O Hf Hf O Hf O O O O Hf Hf O O Hf O O O O O Hf O O O Sr Be Be Sr O O O O Be Be O Be O Be O", "tags": "1001100011101111001100100000111001101100011111010110100111100001110011001211212221112211222111111221212222212112122211212211211122122112211122211111111111111111", "positions_angstrom": [[7.668, 9.1, 12.0], [8.002, 7.991, 6.117], [7.133, 3.147, 7.488], [8.05, 6.451, 9.475], [1.445, 6.454, 10.971], [8.863, 3.274, 5.58], [6.727, 7.056, 5.73], [1.797, 2.548, 8.567], [9.752, 7.39, 12.168], [3.903, 9.351, 15.279], [3.41, 7.881, 10.012], [3.029, 1.208, 6.653], [10.22, 9.962, 12.122], [6.22, 9.846, 11.983], [0.435, 3.596, 11.684], [5.463, 9.611, 14.759], [7.755, 9.486, 5.455], [6.931, 1.698, 5.231], [5.057, 5.015, 11.652], [2.999, 2.147, 12.157], [6.109, 5.636, 7.863], [7.339, 0.576, 7.591], [10.427, 3.672, 10.156], [2.779, 5.827, 8.468], [5.842, 5.8, 6.276], [6.678, 1.872, 8.358], [9.803, 2.257, 8.036], [6.895, 0.259, 6.032], [4.634, 8.812, 9.457], [1.318, 6.895, 13.762], [0.62, 6.532, 12.386], [10.271, 7.116, 8.248], [10.006, 3.238, 6.717], [1.951, 0.85, 12.363], [4.153, 1.731, 11.093], [5.298, 10.439, 6.035], [6.031, 5.965, 10.769], [5.777, 2.04, 11.176], [10.113, 4.796, 7.163], [2.876, 5.554, 6.869], [8.895, 7.682, 8.906], [6.837, 1.975, 9.927], [5.799, 3.577, 11.579], [5.363, 9.687, 10.605], [9.198, 8.809, 11.606], [-0.081, 3.482, 15.116], [8.03, 8.326, 7.701], [3.682, 5.243, 10.815], [1.516, 6.285, 6.284], [3.519, 2.633, 13.588], [0.4, 0.854, 11.775], [4.183, 9.732, 8.2], [6.442, 0.954, 12.162], [0.881, 2.665, 6.068], [4.234, 6.1, 6.145], [9.272, 8.79, 9.995], [5.314, 9.259, 13.153], [2.016, 3.314, 11.581], [2.81, 6.358, 10.03], [3.01, 3.944, 6.675], [10.464, 6.344, 6.824], [6.355, 4.455, 5.46], [4.367, 0.51, 7.238], [10.264, 2.262, 12.369], [0.385, 1.052, 10.168], [6.445, 6.397, 9.266], [2.219, 2.569, 6.987], [7.271, 3.165, 5.875], [0.348, 2.377, 9.244], [5.777, 7.819, 8.947], [9.401, 7.14, 5.818], [5.075, 1.674, 8.141], [5.397, 9.739, 17.293], [8.823, 10.331, 22.235], [1.83, 9.843, 17.091], [0.14, 2.26, 19.011], [5.323, 8.868, 20.842], [8.693, 5.874, 18.505], [1.823, 1.09, 20.655], [1.824, 3.616, 20.844], [7.074, 1.124, 22.611], [7.122, 8.643, 17.281], [3.651, 4.936, 18.556], [7.216, 10.182, 18.74], [7.072, 7.749, 21.132], [3.572, 6.375, 22.603], [0.078, 4.901, 12.622], [3.442, 3.409, 17.222], [1.824, 10.333, 22.237], [3.574, 9.183, 22.663], [8.821, 1.085, 20.652], [5.338, 0.803, 18.584], [7.156, 2.29, 18.808], [9.384, 1.816, 16.848], [6.946, 2.822, 16.089], [7.043, 7.369, 18.993], [8.648, 2.356, 15.04], [3.574, 1.125, 22.607], [1.824, 8.866, 20.844], [8.81, 7.215, 17.068], [5.324, 6.342, 20.65], [1.788, 6.073, 18.419], [3.573, 2.5, 21.136], [8.823, 3.611, 20.847], [5.324, 5.084, 22.232], [7.07, 3.935, 22.662], [3.572, 7.751, 21.134], [0.131, 3.469, 17.286], [7.072, 9.183, 22.658], [3.636, 8.778, 17.281], [3.512, 2.247, 19.04], [0.075, 3.932, 22.662], [6.65, 4.868, 18.095], [5.324, 10.334, 22.235], [8.825, 8.862, 20.844], [0.071, 6.373, 22.612], [8.849, 0.845, 18.517], [5.928, 0.654, 14.884], [8.827, 6.334, 20.651], [1.84, 0.813, 18.589], [1.818, 6.339, 20.653], [3.574, 3.934, 22.661], [8.734, 4.249, 17.265], [0.063, 8.693, 17.375], [0.073, 7.746, 21.137], [1.637, 7.326, 16.659], [5.246, 6.15, 18.605], [3.576, 10.201, 18.818], [0.074, 9.182, 22.663], [7.073, 6.376, 22.603], [1.863, 2.055, 16.93], [1.823, 5.083, 22.235], [7.072, 2.498, 21.137], [0.207, 7.482, 18.976], [3.444, 7.474, 18.927], [0.074, 2.497, 21.136], [5.323, 3.617, 20.841], [0.025, 10.197, 18.774], [4.377, 4.143, 15.604], [0.065, 5.005, 18.731], [5.326, 1.091, 20.655], [8.824, 5.082, 22.235], [0.071, 1.122, 22.607], [4.775, 1.82, 16.946], [6.664, 8.621, 15.284], [6.499, 5.425, 15.212], [9.77, 4.369, 14.042], [5.804, 1.815, 15.823], [1.993, 0.511, 14.96], [8.3, 4.136, 13.992], [8.839, 9.781, 16.784], [1.784, 4.623, 16.959], [5.231, 7.22, 16.962], [7.309, 3.453, 17.604], [9.404, 9.865, 15.252], [4.804, 5.155, 13.238], [1.096, 7.614, 15.108], [0.135, 8.858, 15.221], [4.128, 3.998, 14.118], [9.243, 0.595, 14.419]]}, "run_times": ["melt and quench of 2 cells with the learned potential PET-MAD, 64 runs (160 atoms): 2,404 to 5,234 s each on 4 vCPUs (AMD EPYC, Intel Xeon).", "r²SCAN relaxation, 128 runs (160 atoms): 104 to 851 s each on 16 vCPUs (AMD EPYC, Intel Xeon).", "HSE06 single point, 4 runs (160 atoms): 372 to 573 s each on 16 vCPUs (AMD EPYC, Intel Xeon)."]}